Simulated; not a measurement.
{"formula": "RbMnF4", "space_group": "P2_1/c", "property": "band gap and magnetic moments under pressure", "method": {"name": "r²SCAN+U (U = 1.7 eV on Mn), from cells of slightly less and more volume with the shape and atoms relaxed, at 0 K", "program": "dft", "known_error": "In our tests of r²SCAN on nine mostly stiff crystals without moments, the gap's dE/d ln V was on average 1.0 eV from the measured one and its dE/dP 7 meV per GPa, though a soft crystal's error per GPa can be many times that, and those tests say nothing of a magnet's slopes."}, "notes": ["The remaining notes are on the crystal's structure and ground state.", "In our tests on five chlorides and bromides, the gap in r²SCAN with a U was up to 1.5 eV too narrow. We have tested no fluoride, whose gap may be several eV too narrow.", "r²SCAN+U can choose the wrong magnetic order, or give one to a crystal that really has none."], "caution": "The crystal's structure or ground state is in some doubt; see the notes after the results.", "values": {"gap_slope_with_pressure_meV_per_GPa": -78.6, "gap_slope_with_log_volume_eV": 3.24, "least_direct_gap_slope_with_log_volume_eV": 3.58, "log_moment_slope_with_log_volume": 0.04, "hydrostatic_bulk_modulus_GPa": 41.2}, "measured": ["Measured: bulk modulus 49 GPa (powder, 295 K, energy-dispersive X-ray diffraction under pressure)."], "structure": {"cell": {"a": 6.018, "b": 7.799, "c": 7.845, "beta": 90.85}, "sites": [["Rb", "4e", 0.4819, 0.2051, 0.247], ["Mn", "2a", 0, 0, 0], ["Mn", "2c", 0, 0, 0.5], ["F", "4e", 0.08, 0.515, 0.2329], ["F", "4e", 0.0997, 0.2305, 0.0014], ["F", "4e", 0.2857, 0.5533, 0.9473], ["F", "4e", 0.2848, 0.5668, 0.5461]], "relaxed_in": "r²SCAN+U (U = 1.7 eV on Mn)", "starting_structure": "a measured one from the Crystallography Open Database"}, "ground_state": {"method": "r²SCAN+U", "program": "dft", "energy_above_hull_meV_per_atom": 0, "band_gap_eV": 2.06, "magnetic_order": "ferromagnetic", "kind_of_order_is_decided_in_this_method": false}, "notes_on_the_results": {"notes": ["With 2% less and more volume (steps of 0.02 in ln V), and the shape and atoms relaxed, in the same magnetic order, the pressure changes by +0.87 and −0.77 GPa, which is a bulk modulus of 41.2 GPa. Each 1% of volume changes a by 0.46%, b by 0.30% and c by 0.24%, and the angles too.", "The r²SCAN+U gap changes by −64 meV when squeezed and by +66 meV when stretched, so dE/d ln V is 3.24 eV and dE/dP is −78.6 meV per GPa.", "The least direct gap changes by −71 meV when squeezed and by +72 meV when stretched, so its dE/d ln V is 3.58 eV and its dE/dP is −87.0 meV per GPa.", "The integral of the spin density's size, which is 0.69 μB per atom, changes by −0.07% when squeezed and by +0.07% when stretched, so d ln m/d ln V is 0.04. The net moment doesn't change.", "The remaining notes are on the crystal's structure and ground state.", "The magnetic order is undecided, since the lowest states are too close to rank with confidence."]}, "run_times": {"this_property": ["r²SCAN+U relaxation in a fixed cell, 7 runs (24 atoms, 112 k-points, spin-polarised): from 35 s (2 steps) to 61 s (4 steps) on 16 vCPUs (AMD EPYC), summing to 5.8 min.", "r²SCAN+U single point with band energies, 3 runs (24 atoms, 112 k-points, bands at 40 k-points, spin-polarised): 26 to 29 s each on 16 vCPUs (AMD EPYC), summing to 82 s.", "Together these used 1.9 vCPU-hours."]}}